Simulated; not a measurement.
{"formula": "NaLiY2Cl8", "space_group": "Cmmm", "property": "orbital make-up of the electronic states", "method": {"name": "r²SCAN+rVV10, with Löwdin's projections of the states", "program": "our DFT code", "known_error": "In our tests on 61 crystals, our DFT code and VASP agreed within 0.05 eV on a centre and 1 point on a share nine times in ten, but another choice of orbitals often changes a share by 10 to 60% of itself, and typically moves a centre by 0.1 eV, or by 0.3 for an early metal's d and 0.7 for a metal's p."}, "notes": ["Our DFT code projects the states on free atoms' orbitals, made orthogonal by Löwdin's method, and our own script averages over energy, so counts and shares are approximate.", "A shell's centre is the mean energy of the middle 80% of its filled states, over all its element's atoms, and its marks are the means around their 10% and 90% points. Its count includes its share of the bonds, so a formally empty shell has one too.", "Energies are from the valence-band top, and states are counted down to −17 eV. A shell may have gaps between its marks, so its centre is a mean and needn't be a level. Weight in a distant band can pull a mark far out, and the centre too.", "The shares of the highest filled and the lowest empty state are means over any states that are degenerate with them. Those within 0.3 eV can differ, since a flatter band nearby can outweigh that state.", "The rest of the states lies in shells that aren't named, such as most elements' outer s, or in no orbital, as between the atoms. Most metals' empty p shells aren't projected on, so their neighbours' counts and shares take in part of that weight.", "The d shell of Y is wide enough to take in part of the neighbours' states, so its weight in the filled states can be too high.", "The remaining notes are on the crystal's structure and ground state.", "The gap of a halide in r²SCAN+rVV10 is typically 25 to 35% too narrow, by our tests."], "structure": {"cell": {"a": 8.591, "b": 9.021, "c": 8.028}, "sites": [["Na", "2a", 0, 0, 0], ["Li", "2d", 0, 0, 0.5], ["Y", "4l", 0, 0.5, 0.254], ["Cl", "4i", 0, 0.3079, 0], ["Cl", "4j", 0, 0.3012, 0.5], ["Cl", "8o", 0.199, 0, 0.265]], "relaxed_in": "r²SCAN+rVV10", "starting_structure": "a calculated one from the Alexandria database"}, "values": {"filled_shells": {"Y 4d": {"electrons_per_atom": 1.6, "centre_eV": null, "lower_mark_eV": null, "upper_mark_eV": -1.1}, "Cl 3p": {"electrons_per_atom": 5.5, "centre_eV": -1.44, "lower_mark_eV": -2.7, "upper_mark_eV": -0.4}}, "shares_within_0.3_eV_of_the_valence_band_top_percent": {"Cl 3p": 99, "Y 4d": 1}, "shares_within_0.3_eV_of_the_conduction_band_bottom_percent": {"Y 4d": 84, "Cl 3p": 7, "the rest": 9}, "shares_of_the_highest_filled_state_percent": {"Cl 3p": 99}, "shares_of_the_lowest_empty_state_percent": {"Y 4d": 85, "Cl 3p": 6, "the rest": 10}}, "ground_state": {"method": "r²SCAN+rVV10", "program": "our DFT code", "energy_above_hull_meV_per_atom": 30, "magnetic_order": "none"}, "notes_on_the_results": {"notes": ["Part of Y 4d lies far down, among the s bands, which pull its lower mark down to −13.7 eV, and can pull its centre too, which comes out at −3.56 eV, so neither is given as a value."]}, "run_times": {"this_property": ["Our DFT code, r²SCAN+rVV10 single point with density of states (12 atoms, 48 k-points, 567-point k-mesh for the density of states): 21 s on 16 vCPUs (Intel Xeon)."]}}